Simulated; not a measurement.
{"formula": "NaTl3Cu4Te2O12", "space_group": "C2/m", "property": "phonon spectrum", "method": {"name": "harmonic phonons by finite displacements in r²SCAN", "program": "The DFT code for the forces and phonopy 4.13 for the interpolation, with our own scripts for the force constants and sums", "known_error": "In our tests of r²SCAN on magnetic insulators, mostly with a U, the highest optical frequency at Γ, without any longitudinal shift, was typically 1% from the measured one and at worst 35% (17 crystals), and the entropy, which lacks the spins' part, up to 22% too low (4)."}, "notes": ["The force constants are from frozen waves at 6 distinct wavevectors, on a superlattice that is at least 10 Å across.", "The LO–TO splitting is from Born charges and ε∞ found by perturbation theory with PBEsol+U, on the crystal as relaxed in PBEsol+U, with a U of 7 eV on Cu, so the longitudinal modes and the highest frequency are less sure than the rest.", "The optical frequencies at Γ are without the shift of the longitudinal modes.", "The sums over the modes are given whether or not the crystal survives to each temperature, and leave out anharmonicity, thermal expansion and the spins' part.", "An instability between the calculated wavevectors could be missed, as could a weak one to a uniform strain.", "The Debye temperature is that of a Debye spectrum with the same mean frequency, and can lie far from the usual one, which rests on the sound waves.", "The dispersion's lines are in the reciprocal axes of the conventional cell, and run from Γ up to the wave that doubles the primitive cell. A point with * is interpolated, which is least sure for the lowest branches, and can make a real mode imaginary. At ζ = 0 the longitudinal modes have their shift for that direction.", "Wavevectors q are in the reciprocal axes of the conventional cell.", "The vibrations are calculated without spin–orbit coupling, which can shift them with such heavy atoms.", "The remaining notes are on the crystal's structure and ground state.", "r²SCAN binds monovalent Cu in oxides too weakly against divalent Cu and the metal, by about 0.1 eV for each Cu atom in our test against measurement. So it makes Cu₂O unstable against CuO and Cu, though the real one is stable.", "r²SCAN can choose the wrong magnetic order, or give one to a crystal that really has none."], "caution": "The crystal's structure or ground state is in some doubt; see the notes after the results.", "values": {"has_imaginary_modes": false, "highest_frequency_cm-1": 705, "optical_frequencies_at_gamma_cm-1": [25, 27, 40, 43, 52, 56, 56, 61, 76, 78, 96, 96, 104, 117, 121, 124, 127, 148, 160, 184, 197, 199, 206, 215, 229, 230, 245, 247, 250, 281, 284, 291, 298, 314, 335, 342, 348, 364, 396, 422, 434, 437, 446, 446, 456, 459, 487, 498, 502, 512, 521, 522, 533, 539, 545, 577, 588, 601, 605, 624, 627, 691, 696], "highest_longitudinal_frequency_at_gamma_cm-1": 705, "frequencies_at_zone_boundary_cm-1": {"q = (0, 0, 1/2)": [11, 26, 31, 38, 42, 50, 55, 58, 64, 79, 91, 93, 98, 103, 105, 118, 119, 132, 143, 154, 159, 163, 166, 168, 187, 201, 203, 212, 218, 231, 233, 248, 257, 263, 286, 316, 331, 350, 353, 367, 403, 407, 410, 425, 427, 435, 451, 457, 472, 476, 499, 523, 525, 526, 537, 540, 544, 560, 565, 595, 598, 598, 627, 631, 696, 700], "q = (1, 0, 1/2)": [11, 16, 37, 42, 46, 49, 55, 56, 60, 94, 94, 96, 97, 106, 112, 118, 124, 129, 148, 150, 151, 158, 166, 174, 187, 195, 199, 213, 228, 230, 239, 241, 254, 272, 284, 317, 336, 346, 348, 371, 400, 404, 410, 413, 426, 444, 450, 459, 475, 480, 503, 503, 508, 529, 537, 537, 548, 569, 580, 595, 596, 600, 628, 631, 698, 699], "q = (1/2, 1/2, 1/2)": [17, 20, 33, 36, 46, 49, 52, 60, 63, 88, 94, 99, 101, 106, 108, 114, 116, 138, 141, 150, 152, 160, 162, 168, 193, 202, 204, 210, 225, 228, 233, 248, 253, 270, 299, 303, 340, 341, 361, 365, 382, 390, 411, 416, 436, 444, 458, 461, 471, 483, 497, 506, 525, 529, 535, 538, 547, 562, 586, 588, 595, 599, 629, 629, 698, 699], "q = (1, 0, 0)": [18, 19, 21, 30, 33, 38, 51, 55, 59, 61, 72, 82, 92, 96, 101, 104, 105, 116, 126, 141, 156, 166, 188, 194, 204, 208, 217, 232, 233, 243, 246, 250, 282, 290, 292, 298, 326, 335, 339, 354, 359, 398, 422, 429, 444, 446, 454, 456, 479, 480, 498, 505, 514, 523, 531, 536, 549, 549, 585, 592, 592, 619, 623, 629, 695, 704], "q = (1/2, 1/2, 0)": [20, 23, 37, 39, 42, 42, 49, 56, 61, 65, 71, 75, 89, 97, 103, 107, 110, 121, 133, 134, 139, 161, 182, 185, 193, 218, 227, 228, 234, 243, 255, 255, 277, 282, 290, 294, 323, 323, 349, 358, 384, 390, 434, 436, 437, 443, 445, 455, 474, 477, 506, 513, 518, 520, 531, 532, 552, 559, 578, 581, 599, 621, 625, 627, 696, 697]}, "dispersion_cm-1": {"(ζ, 0, 0)": {"ζ = 0": [0, 0, 0, 25, 27, 40, 43, 52, 56, 58, 61, 78, 96, 96, 104, 106, 117, 124, 127, 130, 148, 160, 189, 199, 206, 207, 217, 229, 233, 245, 247, 250, 281, 284, 291, 298, 316, 335, 346, 348, 364, 396, 422, 434, 437, 446, 446, 456, 476, 487, 499, 512, 521, 522, 525, 539, 543, 545, 587, 588, 601, 605, 625, 627, 696, 702], "ζ = 1/2*": [10, 18, 24, 30, 36, 38, 45, 54, 56, 61, 63, 84, 87, 95, 105, 105, 114, 117, 126, 137, 153, 163, 189, 197, 205, 208, 218, 231, 232, 244, 247, 249, 282, 288, 291, 298, 320, 335, 344, 349, 362, 397, 422, 430, 443, 445, 450, 455, 477, 484, 498, 509, 516, 524, 528, 538, 546, 547, 587, 590, 595, 614, 624, 628, 696, 703], "ζ = 1": [18, 19, 21, 30, 33, 38, 51, 55, 59, 61, 72, 82, 92, 96, 101, 104, 105, 116, 126, 141, 156, 166, 188, 194, 204, 208, 217, 232, 233, 243, 246, 250, 282, 290, 292, 298, 326, 335, 339, 354, 359, 398, 422, 429, 444, 446, 454, 456, 479, 480, 498, 505, 514, 523, 531, 536, 549, 549, 585, 592, 592, 619, 623, 629, 695, 704]}, "(0, ζ, 0)": {"ζ = 0": [0, 0, 0, 27, 33, 40, 43, 52, 56, 56, 65, 76, 79, 96, 96, 117, 121, 124, 127, 129, 148, 162, 184, 197, 206, 208, 215, 229, 230, 247, 247, 250, 281, 284, 291, 308, 314, 342, 345, 348, 364, 396, 422, 437, 438, 446, 456, 459, 479, 487, 499, 502, 512, 521, 533, 539, 545, 556, 577, 588, 601, 624, 627, 629, 691, 696], "ζ = 1/2*": [16, 21, 25, 38, 42, 48, 52, 56, 58, 65, 75, 78, 82, 102, 103, 104, 116, 119, 132, 134, 139, 162, 177, 192, 193, 214, 227, 229, 232, 246, 252, 257, 277, 282, 290, 296, 318, 329, 349, 358, 386, 388, 434, 435, 436, 442, 448, 463, 466, 479, 497, 518, 519, 521, 526, 535, 550, 562, 573, 586, 599, 623, 624, 630, 693, 698], "ζ = 1": [18, 19, 21, 30, 33, 38, 51, 55, 59, 61, 72, 82, 92, 96, 101, 104, 105, 116, 126, 141, 156, 166, 188, 194, 204, 208, 217, 232, 233, 243, 246, 250, 282, 290, 292, 298, 326, 335, 339, 354, 359, 398, 422, 429, 444, 446, 454, 456, 479, 480, 498, 505, 514, 523, 531, 536, 549, 549, 585, 592, 592, 619, 623, 629, 695, 704]}, "(0, 0, ζ)": {"ζ = 0": [0, 0, 0, 25, 32, 40, 45, 52, 56, 56, 61, 77, 78, 96, 96, 104, 117, 124, 126, 127, 148, 160, 185, 199, 201, 206, 216, 229, 231, 245, 247, 250, 281, 284, 291, 298, 319, 335, 348, 355, 364, 396, 422, 434, 437, 446, 449, 456, 487, 499, 501, 512, 521, 522, 522, 539, 544, 545, 580, 588, 601, 605, 627, 627, 696, 699], "ζ = 1/4*": [18, 21, 29, 38, 38, 45, 51, 57, 59, 64, 75, 93, 96, 102, 108, 112, 115, 120, 121, 132, 152, 161, 178, 186, 198, 206, 216, 219, 225, 229, 239, 258, 260, 270, 290, 310, 326, 343, 356, 367, 385, 389, 412, 427, 439, 441, 452, 459, 471, 493, 503, 514, 523, 523, 530, 538, 546, 554, 572, 595, 599, 601, 626, 629, 696, 700], "ζ = 1/2": [11, 26, 31, 38, 42, 50, 55, 58, 64, 79, 91, 93, 98, 103, 105, 118, 119, 132, 143, 154, 159, 163, 166, 168, 187, 201, 203, 212, 218, 231, 233, 248, 257, 263, 286, 316, 331, 350, 353, 367, 403, 407, 410, 425, 427, 435, 451, 457, 472, 476, 499, 523, 525, 526, 537, 540, 544, 560, 565, 595, 598, 598, 627, 631, 696, 700]}}, "density_of_states": {"bin_width_cm-1": 40, "percent_of_modes": [6, 9, 10, 7, 5, 8, 5, 4, 5, 4, 4, 7, 5, 7, 5, 4, 0, 3]}, "mean_frequency_cm-1": 305, "mean_frequency_by_element_cm-1": {"Na": 186, "Tl": 47, "Cu": 199, "Te": 241, "O": 425}, "debye_temperature_of_the_mean_frequency_K": 585, "widest_gap_cm-1": 60, "branch_groups": [{"branches": 64, "range_cm-1": [0, 631], "kinetic_energy_percent": {"O": 53, "Cu": 19, "Tl": 14}}, {"branches": 2, "range_cm-1": [691, 705], "kinetic_energy_percent": {"O": 92}}], "zero_point_energy_meV_per_atom": 56.7, "vibrational_free_energy_meV_per_atom": {"50 K": 56, "100 K": 52, "200 K": 37, "298 K": 14, "600 K": -95, "1000 K": -295}, "vibrational_entropy_J_per_K_mol_atoms": {"50 K": 4.4, "100 K": 9.8, "200 K": 19.0, "298 K": 26.3, "600 K": 41.8, "1000 K": 54.0}, "isochoric_heat_capacity_J_per_K_mol_atoms": {"50 K": 5.6, "100 K": 10.2, "200 K": 16.6, "298 K": 20.1, "600 K": 23.5, "1000 K": 24.4}, "isochoric_specific_heat_at_298_K_J_per_g_K": 0.33, "mean_on_site_force_constant_N_per_m": {"Na": 50, "Tl": 36, "Cu": 201, "Te": 664, "O": 196}, "rms_displacement_along_one_axis_at_298_K_Å": {"Na": 0.125, "Tl": 0.19, "Cu": 0.097, "Te": 0.08, "O": 0.102}, "rms_displacement_along_one_axis_at_0_K_Å": {"Na": 0.066, "Tl": 0.048, "Cu": 0.043, "Te": 0.031, "O": 0.058}, "rms_displacement_by_axis_at_298_K_Å": {"Na": {"a": 0.113, "b": 0.147, "c": 0.111}, "Tl": {"a": 0.175, "b": 0.211, "c": 0.186}, "Cu": {"a": 0.124, "b": 0.086, "c": 0.078}, "Te": {"a": 0.097, "b": 0.075, "c": 0.064}, "O": {"a": 0.115, "b": 0.104, "c": 0.087}}}, "structure": {"cell": {"a": 13.003, "b": 9.377, "c": 5.236, "beta": 104.82}, "sites": [["Na", "2a", 0, 0, 0], ["Tl", "2b", 0, 0.5, 0], ["Tl", "4h", 0, 0.2501, 0.5], ["Cu", "8j", 0.2368, 0.1639, 0.2594], ["Te", "4i", 0.2128, 0, 0.764], ["O", "4i", 0.1116, 0, 0.4352], ["O", "4i", 0.3046, 0, 0.1333], ["O", "8j", 0.1415, 0.1505, 0.9062], ["O", "8j", 0.1981, 0.3567, 0.352]], "relaxed_in": "r²SCAN", "starting_structure": "a calculated one from the Materials Project"}, "ground_state": {"method": "r²SCAN", "program": "dft", "energy_above_hull_meV_per_atom": 10, "magnetic_order": "antiferromagnetic"}, "notes_on_the_results": {"notes": ["The zone's boundary is listed only where a wave doubles the cell. The softest mode there has 98% of its kinetic energy on Tl. Tl moves furthest.", "The forces are those of its calculated antiferromagnetic order at 0 K.", "The remaining notes are on the crystal's structure and ground state.", "Without a U, the gap in r²SCAN of a compound with moments on an open d shell can be several times too narrow."]}, "run_times": {"this_property": ["r²SCAN single point, 170 runs (spin-polarised): from 26 s (44 atoms, 48 k-points) to 3.7 min (88 atoms, 24 k-points) on 16 vCPUs, summing to 4.0 h.", "PBEsol+U single point, 2 runs (44 atoms, 18 k-points, spin-polarised): 10 to 16 s each on 16 vCPUs.", "PBEsol+U search for the lowest filling of the orbitals (44 atoms, 4 k-points, spin-polarised, light settings): 28 s on 4 vCPUs (Intel Xeon).", "PBEsol+U relaxation, 2 runs (44 atoms, spin-polarised): 18 s (60 k-points, 2 steps) and 28 s (18 k-points, 8 steps) on 16 vCPUs.", "PBEsol+U single point with band energies, 2 runs (44 atoms, 60 k-points, spin-polarised): 22 s (bands at 18 k-points) and 42 s (bands at 59 k-points) on 16 vCPUs (AMD EPYC).", "PBEsol+U DFPT permittivity and Born charges with their ground state (44 atoms, 45 k-points, further k-points of its own for the field's response, spin-polarised): 4.0 min on 16 vCPUs (Intel Xeon).", "phonopy, phonon spectrum and thermal properties from given force constants (22 atoms): 6 s on 4 vCPUs (AMD EPYC).", "phonopy, phonon density of states from given force constants (22 atoms): 3 s on 4 vCPUs (AMD EPYC).", "phonopy, phonon dispersion from given force constants (22 atoms): 2 s on 4 vCPUs (AMD EPYC).", "Together these used 66 vCPU-hours."]}}